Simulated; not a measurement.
{"formula": "K3Nb2AsSe11", "space_group": "Cc", "property": "relaxed structure and ground state", "method": {"name": "HSE06", "program": "VASP 6.6.1", "in_general": "The crystal is relaxed with density functional theory in VASP, a plane-wave PAW code, using HSE06, a hybrid functional with a quarter of exact exchange at short range, with spin. DFT starts from a learned potential's guess (PET-MAD or PET-OMat) where that lies near the starting structure, and from the starting structure too where the guess goes far. A few collinear magnetic orders are tried wherever a moment survives, and the relaxation keeps the starting symmetry unless such an order lowers it. All this is at 0 K, for perfectly ordered crystals, without zero-point energy, spin–orbit coupling, a Hubbard U or long-range dispersion forces. VASP gives the energies, forces and stresses, and our own optimiser moves the atoms and the cell, with the stress corrected for the finite cutoff."}, "values": {"volume_Å3_per_atom": 29.12, "density_g_per_cm3": 4.18, "formation_energy_eV_per_atom": -0.838, "magnetic_order": "none"}, "structure": {"cell": {"a": 15.094, "b": 13.308, "c": 9.999, "beta": 99.62}, "sites": [["K", "4a", 0, 0.0684, 0], ["K", "4a", 0.1175, 0.418, 0.7532], ["K", "4a", 0.2477, 0.0725, 0.6597], ["Nb", "4a", 0.2015, 0.2263, 0.2721], ["Nb", "4a", 0.3884, 0.2941, 0.0905], ["As", "4a", 0.4643, 0.1534, 0.8217], ["Se", "4a", 0.0381, 0.1673, 0.6752], ["Se", "4a", 0.0941, 0.3044, 0.0722], ["Se", "4a", 0.119, 0.3467, 0.4229], ["Se", "4a", 0.1319, 0.0787, 0.3292], ["Se", "4a", 0.2103, 0.2021, 0.016], ["Se", "4a", 0.3014, 0.4582, 0.0245], ["Se", "4a", 0.3074, 0.4034, 0.2474], ["Se", "4a", 0.3288, 0.2513, 0.481], ["Se", "4a", 0.3699, 0.1633, 0.2971], ["Se", "4a", 0.3984, 0.3143, 0.8331], ["Se", "4a", 0.4023, 0.1006, 0.019]], "relaxed_in": "HSE06", "starting_structure": "a measured one from the Crystallography Open Database", "before_relaxation": {"space_group": "Cc", "cell": {"a": 14.944, "b": 12.916, "c": 9.945, "beta": 100.48}, "sites": [["K", "4a", 0, 0.0692, 0], ["K", "4a", 0.1208, 0.4221, 0.7505], ["K", "4a", 0.2489, 0.078, 0.6702], ["Nb", "4a", 0.2021, 0.2239, 0.2709], ["Nb", "4a", 0.3884, 0.2899, 0.0876], ["As", "4a", 0.4673, 0.15, 0.8173], ["Se", "4a", 0.0402, 0.171, 0.6713], ["Se", "4a", 0.091, 0.3084, 0.0701], ["Se", "4a", 0.1225, 0.3463, 0.427], ["Se", "4a", 0.1291, 0.0753, 0.3299], ["Se", "4a", 0.2063, 0.2005, 0.0109], ["Se", "4a", 0.3021, 0.4624, 0.0239], ["Se", "4a", 0.3104, 0.4042, 0.2477], ["Se", "4a", 0.3349, 0.2446, 0.4818], ["Se", "4a", 0.3718, 0.1534, 0.2936], ["Se", "4a", 0.3966, 0.3143, 0.8261], ["Se", "4a", 0.4023, 0.0913, 0.0114]]}}, "measured": ["Measured at an unlisted temperature: a = 14.944 Å, b = 12.916 Å, c = 9.945 Å and β = 100.48° (Do and Kanatzidis, Journal of Alloys and Compounds 381, 41, 2004; COD 1536467). The relaxed volume is 4.9% larger. In the measured cell, the relaxed fractional coordinates put every atom within 0.14 Å of its measured place."], "notes_on_the_results": {"notes": ["Relaxed K₃Nb₂AsSe₁₁: space group Cc, 34 atoms in the primitive cell, 29.12 Å³ per atom, 4.18 g/cm³", "Neighbours: K1 has 10 Se at 3.38 to 3.96 Å [1 more Se at 4.19 Å]. K2 has 11 Se at 3.44 to 4.22 Å and 1 As at 4.02 Å [1 more Se at 4.40 Å]. K3 has 10 Se at 3.31 to 4.15 Å and 1 As at 3.56 Å [2 more Se at 4.50 to 4.60 Å]. Nb1 has 7 Se at 2.34 to 2.88 Å [distorted NbSe₇ pentagonal bipyramid]. Nb2 has 7 Se at 2.33 to 2.93 Å [distorted NbSe₇ pentagonal bipyramid]. As has 3 Se (1 at 2.37, 1 at 2.38 and 1 at 2.42 Å) and 2 K at 3.56 and 4.02 Å. Se1 and Se4 have 1 Nb at 2.33 to 2.34 Å and 4 K at 3.31 to 3.64 Å. Se2 has 1 Se at 2.36 Å, 1 Nb at 2.57 Å (Se–Se–Nb 64°) and 3 K (1 at 3.47, 1 at 3.60 and 1 at 4.10 Å). Se3 has 1 As at 2.38 Å, 1 Nb at 2.65 Å (As–Se–Nb 106°) and 2 K at 3.44 and 3.56 Å. Se5 has 1 Se at 2.36 Å, 2 Nb at 2.61 and 2.93 Å and 4 K at 3.62 to 4.08 Å. Se6 and Se8 have 1 Se at 2.33 to 2.35 Å, 1 Nb at 2.58 to 2.61 Å (Se–Se–Nb 63 to 64°) and 2 K at 3.33 to 3.58 Å. Se7 and Se9 have 1 Se at 2.33 to 2.35 Å, 2 Nb at 2.59 to 2.88 Å and 2 K at 3.54 to 3.98 Å. Se10 has 1 As at 2.37 Å, 1 Nb at 2.62 Å (As–Se–Nb 93°) and 1 K at 3.96 Å. Se11 has 1 As at 2.42 Å, 1 Nb at 2.69 Å (As–Se–Nb 90°) and 3 K (1 at 3.68, 1 at 3.72 and 1 at 3.96 Å). The shortest Nb–Nb distance is 3.71 Å.", "Formation energy: −0.838 eV per atom, from bcc K (space group Im-3m), bcc Nb (space group Im-3m), grey As (space group R-3m) and trigonal Se (space group P3_121).", "Magnetism: no moments.", "r²SCAN had relaxed the crystal to 28.88 Å³ per atom.", "Band gap (HSE06): no result, since the search for the band edges couldn't be completed."]}, "run_times": {"this_calculation": ["The learned potential PET-MAD, first guess at the structure, which DFT may not use (34 atoms): 11 s on 4 vCPUs (AMD EPYC).", "The learned potential PET-OMat, finite-difference Hessian to precondition DFT's relaxation, 2 runs (34 atoms): 16 to 24 s each on 4 vCPUs (AMD EPYC).", "Our DFT code, r²SCAN relaxation (34 atoms, 24 k-points, 8 steps): 43 s on 16 vCPUs (AMD EPYC).", "Our DFT code, r²SCAN relaxation (34 atoms, 1 k-point, 9 steps): 21 s on 4 vCPUs (AMD EPYC)."]}}